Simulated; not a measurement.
{"formula": "Ce2NHCl2", "space_group": "Ibam", "property": "orbital make-up of the electronic states", "method": {"name": "r²SCAN, with Löwdin's projections of the states", "program": "our DFT code", "known_error": "In our tests on 61 crystals, our DFT code and VASP agreed within 0.05 eV on a centre and 1 point on a share nine times in ten, but another choice of orbitals often changes a share by 10 to 60% of itself, and typically moves a centre by 0.1 eV, or by 0.3 for an early metal's d and 0.7 for a metal's p."}, "notes": ["Our DFT code projects the states on free atoms' orbitals, made orthogonal by Löwdin's method, and our own script averages over energy, so counts and shares are approximate.", "A shell's centre is the mean energy of the middle 80% of its filled states, over all its element's atoms, and its marks are the means around their 10% and 90% points. Its count includes its share of the bonds, so a formally empty shell has one too.", "What a shell has below the lowest energy that is counted, as in the 2s bands of N, O and F, is left out, so its count can be short.", "Energies are from the valence-band top, and states are counted down to −12 eV. A shell may have gaps between its marks, so its centre is a mean and needn't be a level. Weight in a distant band can pull a mark far out, and the centre too.", "The shares of the highest filled and the lowest empty state are means over any states that are degenerate with them. Those within 0.3 eV can differ, since a flatter band nearby can outweigh that state.", "The rest of the states lies in shells that aren't named, such as most elements' outer s, or in no orbital, as between the atoms. Most metals' empty p shells aren't projected on, so their neighbours' counts and shares take in part of that weight.", "The d shell of Ce is wide enough to take in part of the neighbours' states, so its weight in the filled states can be too high.", "These states are calculated without spin–orbit coupling, which would split Ce 4f.", "The remaining notes are on the crystal's structure and ground state.", "r²SCAN leaves the 4f electron of trivalent Ce at the Fermi level, which can make an insulator a metal. A partly filled 4f shell has several states in r²SCAN, and a calculation can end in one that is up to 0.1 eV per atom above the lowest.", "Beside the open 4f shell of trivalent Ce, Eu or Yb, the gap in r²SCAN usually opens at the 4f levels, and was 4 to 8 times too narrow in our tests on five oxides.", "r²SCAN can choose the wrong magnetic order, or give one to a crystal that really has none."], "caution": "The crystal's structure or ground state is in some doubt; see the notes after the results.", "values": {"filled_shells": {"Ce 5d": {"electrons_per_atom": 1.4, "centre_eV": -4.15, "lower_mark_eV": -6.2, "upper_mark_eV": -2.7}, "Ce 4f": {"electrons_per_atom": 1.2, "centre_eV": -0.46, "lower_mark_eV": -3.1, "upper_mark_eV": -0.1}, "N 2p": {"electrons_per_atom": 3.8, "centre_eV": -2.98, "lower_mark_eV": -3.8, "upper_mark_eV": -2.5}, "H 1s": {"electrons_per_atom": 1.2, "centre_eV": -4.22, "lower_mark_eV": -5.7, "upper_mark_eV": -3.5}, "Cl 3p": {"electrons_per_atom": 5.4, "centre_eV": -5.51, "lower_mark_eV": -6.5, "upper_mark_eV": -4.3}}, "shares_within_0.3_eV_of_the_valence_band_top_percent": {"Ce 4f": 97, "Ce 5d": 2}, "shares_within_0.3_eV_of_the_conduction_band_bottom_percent": {"Ce 4f": 83, "Ce 5d": 14, "Cl 3p": 1, "the rest": 2}, "shares_of_the_highest_filled_state_percent": {"Ce 4f": 98, "Ce 5d": 1, "Cl 3p": 1}, "shares_of_the_lowest_empty_state_percent": {"Ce 4f": 72, "Ce 5d": 24, "N 2p": 1, "the rest": 3}, "other_spins_edge_below_the_valence_band_top_eV": 2.37, "other_spins_edge_above_the_conduction_band_bottom_eV": 0.58, "top_and_bottom_have_opposite_spins": false}, "structure": {"cell": {"a": 5.719, "b": 13.876, "c": 5.834}, "sites": [["Ce", "8j", 0.2188, 0.091, 0], ["N", "4a", 0, 0, 0.25], ["H", "4b", 0.5, 0, 0.25], ["Cl", "8j", 0.2209, 0.3183, 0]], "relaxed_in": "r²SCAN", "starting_structure": "a calculated one, made by putting other elements into a structure from the Materials Project or the Crystallography Open Database and relaxing it with the learned potential PET-OMat"}, "ground_state": {"method": "r²SCAN", "program": "our DFT code", "energy_above_hull_meV_per_atom": null, "magnetic_order": "ferromagnetic", "kind_of_order_is_decided_in_this_method": false}, "notes_on_the_results": {"notes": ["The remaining notes are on the crystal's structure and ground state.", "The magnetic order is undecided, since the lowest states are too close to rank with confidence.", "The gap depends on the order: in r²SCAN and on the same k-points, another state, with opposed spins and no net moment, has a gap that is 0.24 eV wider.", "The f electrons can settle in several states here, and a plain start needn't reach the lowest. So after a first relaxation and search of the magnetic orders, our DFT code searched for it, on coarse settings and with no symmetry imposed. The r²SCAN structure and order were then found again, starting from that search's orbitals. A lower state may still exist, as in a larger cell. The crystal isn't compared with competing phases, since their orbitals weren't searched in that way."]}, "run_times": {"this_property": ["Our DFT code, r²SCAN single point with density of states (12 atoms, 6×6×6 k-mesh, 11×11×11 k-mesh for the density of states, spin-polarised): 40 min on 4 vCPUs (Intel Xeon)."]}}